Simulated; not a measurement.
{"material": "amorphous Hf₇₆Al₂₄ oxide", "nominal_atomic_percent": {"Al": 8.33, "Hf": 26.39, "O": 65.28}, "how_its_cells_were_made": "The learned potential PET-MAD-S 1.6 cooled 6 melts of about 98 atoms (starting temperature 4100 to 4400 K) at 90 to 97 K/ps, with its pressure corrected to DFT's, to 45% of their starting temperature, and then to 300 K in a few ps. VASP, in r²SCAN+rVV10 without spin, then relaxed each glass's atoms and volume at 0 K. Springs kept the hot anions from pairing. So fast a quench leaves more disorder than a real glass has, and the composition may really crystallise or unmix.", "cell": "Number 3 of 6. One cell's values scatter about the glass's.", "atoms_in_the_cell": {"Al": 8, "Hf": 26, "O": 64}, "structure": {"method": "A learned potential's quench, last relaxed in r²SCAN+rVV10 by our DFT code.", "cubic_cell_side_angstrom": 10.716, "positions_angstrom": {"Al": [[6.51, 6.41, 10.65], [3.67, 2.02, 2.84], [2.33, 5.85, 6.57], [5.12, 10.45, 9.9], [1.29, 8.28, 4.6], [3.96, 5.41, 0.14], [4.19, 1.61, 7.73], [1.63, 0.17, 6.39]], "Hf": [[5.75, 4.09, 2.62], [8.2, 9.56, 10.04], [1.09, 9.17, 9.34], [0.08, 1.13, 2.57], [2.83, 5.85, 3.44], [7.24, 1.59, 1.3], [4.32, 7.74, 8.11], [1.12, 3.27, 4.63], [1.14, 4.62, 0.96], [7.0, 6.49, 4.47], [9.0, 4.35, 2.9], [9.48, 8.11, 6.94], [4.9, 4.61, 5.89], [2.75, 9.85, 1.35], [9.68, 2.58, 10.34], [9.86, 6.0, 9.42], [6.3, 1.74, 5.51], [8.69, 4.37, 6.46], [4.18, 10.07, 4.93], [0.89, 3.48, 7.88], [6.67, 9.58, 6.93], [8.38, 9.54, 4.11], [0.08, 8.14, 1.62], [5.98, 9.2, 1.88], [2.42, 1.94, 10.21], [9.58, 1.07, 7.31]], "O": [[2.09, 10.67, 10.18], [7.32, 10.51, 2.52], [4.1, 9.45, 2.99], [4.95, 8.62, 6.26], [8.66, 10.21, 6.39], [0.95, 2.53, 0.92], [6.95, 8.07, 0.48], [8.02, 5.92, 9.97], [7.7, 2.71, 10.5], [3.16, 1.12, 1.39], [4.85, 6.57, 9.74], [4.34, 1.2, 9.46], [3.69, 3.84, 2.94], [4.02, 6.0, 7.11], [0.88, 10.05, 2.16], [0.2, 4.28, 9.73], [1.91, 1.77, 3.58], [0.75, 1.74, 6.27], [0.42, 10.19, 7.51], [9.44, 3.12, 8.07], [7.77, 8.01, 5.68], [6.71, 5.38, 6.28], [5.01, 2.87, 6.78], [10.0, 9.17, 10.71], [6.44, 10.42, 5.0], [2.09, 9.79, 5.03], [9.34, 1.18, 1.14], [5.38, 2.23, 1.9], [0.06, 6.39, 0.57], [2.72, 4.47, 5.42], [8.83, 0.5, 9.05], [1.11, 4.78, 3.1], [6.64, 10.7, 0.07], [2.56, 8.37, 8.24], [6.55, 8.14, 3.42], [5.93, 0.7, 7.27], [1.38, 5.44, 7.9], [6.01, 3.51, 4.56], [10.16, 2.85, 3.66], [1.56, 7.61, 2.99], [2.89, 5.98, 1.43], [9.24, 8.26, 2.82], [7.98, 8.65, 8.33], [1.8, 8.35, 0.32], [9.17, 6.06, 7.44], [7.63, 2.99, 2.71], [10.55, 7.73, 8.64], [7.31, 5.53, 2.71], [5.54, 9.26, 8.69], [4.48, 9.38, 0.42], [5.56, 5.17, 0.86], [9.71, 0.22, 3.92], [2.72, 2.65, 8.19], [9.76, 4.12, 1.13], [8.8, 5.36, 4.7], [3.34, 0.41, 6.71], [0.53, 1.8, 9.16], [10.43, 8.32, 5.27], [10.71, 4.15, 6.08], [8.15, 2.29, 6.07], [2.87, 4.05, 10.56], [2.26, 6.96, 5.24], [4.93, 5.85, 4.11], [4.5, 1.24, 4.29]]}}, "density": {"method": "The volume that VASP's r²SCAN+rVV10 gave after the learned potential's quench.", "known_error": "It was 4% from the measured density (root mean square) in 45 oxide glasses and dense films.", "g_per_cm3": 7.93}, "thermal_conductivity": {"method": "Calculated by the harmonic theory of Allen and Feldman, in r²SCAN+rVV10 without spin, by our plane-wave PAW DFT code. That relaxed the cell's atoms again at its volume, to 0.003 eV/Å, and found its force constants by perturbation theory, at 500 eV and Γ. They were interpolated to 4×4×4 wavevectors, with the long-ranged forces of the Born charges. A mode's diffusivity sums its couplings to the others by the heat flux, and we gave that sum's delta function a Gaussian's standard deviation of 1.2 meV, which is four spacings of the lower half of the modes. The modes have Bose–Einstein statistics, and the structure is frozen at every temperature. Anharmonicity, the long free paths of sound waves, any electrons' heat and a film's interfaces are left out.", "known_error": "It usually reads low, and it failed its check on films. For about 55 bulk oxide glasses at room temperature, it gave a median 0.8 of the measured value, and 0.65 to 1.1 for eight in ten. About a quarter of those were measured as diffusivities, which we multiplied by our own heat capacities. For 19 oxide and nitride films the median was 0.8 too, but that range was 0.5 to 1.6, and it predicted the changes between one laboratory's films no better than assuming none. In–Zn and In–Ga–Zn oxides read 0.45 to 0.75, and no oxide of Hf or Zr could be checked. Other temperatures are nearly unchecked, and the cold values can be much lower still, as Si₃N₄'s was at 100 K.", "at_300_k_w_per_m_k": 0.787, "along_x_y_and_z_at_300_k_w_per_m_k": [0.822, 0.746, 0.793], "by_temperature_w_per_m_k": {"100 K": 0.367, "150 K": 0.517, "200 K": 0.635, "250 K": 0.723, "300 K": 0.787, "400 K": 0.869, "500 K": 0.916, "600 K": 0.944}}, "dielectric_response": {"method": "Perturbation theory in r²SCAN+rVV10 by our DFT code, on a shifted 2×2×2 mesh, with the ions' part from the harmonic modes at Γ. One soft mode can dominate that part in a cell.", "known_error": "These weren't themselves checked against measurements. In 356 oxide cells both constants were a median 2% above those of a method in VASP, whose static constant erred by about 25% against measured oxides. That one was 1.6 to 1.8 times too high for five of nine films with much La or Zr, and only 0.4 to 0.6 of the four highest measured constants, those of Nb₂O₅, SrTa₂O₆, LaLuO₃ and a bismuth borate.", "electronic_dielectric_constant": 3.89, "static_dielectric_constant": 15.2, "mean_born_charges_e": {"Al": 2.98, "Hf": 4.82, "O": -2.33}}, "run_times": ["r²SCAN+rVV10 relaxation, perturbation theory with a field and Allen–Feldman sums in our DFT code (98 atoms): 773 s on 16 vCPUs (AMD EPYC)."]}